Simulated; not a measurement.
{"formula": "Tl3BS3", "space_group": "P2_1/m", "property": "point defect", "of": {"defect": "interstitial B"}, "method": {"name": "DD-RSH-CAM supercell at one k-point, with the atoms held where r²SCAN left them after a search in PBEsol, and corrected for its size", "program": "VASP 6.6.1, with our DFT code for the band gap and the permittivities, our DFT code for the step to the valence-band top, and pydefect 0.10.1 for the correction", "known_error": "This sort of defect wasn't checked systematically, but donors' levels deeper than 0.1 eV were 0.4 eV from measured ones on average, and anion vacancies' 0.2 eV. Any check of this hybrid's levels against measurement, here or in the notes, used r²SCAN's step from the supercell's highest filled level to the valence-band top. None was repeated with the hybrid's own step, which is used here. That step is calculated in our DFT code, and is taken to be the same in VASP."}, "notes": ["Each charge's spin was chosen at a k-point that splits degenerate levels, and in PBEsol unless another came close there, so a higher one may be the true one. Only its likeliest places were calculated, so a lower one may have been missed. Only the nearest neighbours are listed, so longer bonds may be left out.", "The remaining notes are on the crystal's structure and ground state.", "The gap in r²SCAN is typically 20 to 30% too narrow, by our tests.", "With spin–orbit coupling a gap in r²SCAN is usually too narrow, so it needn't be nearer the real one than the gap without."], "caution": "Some of these results are doubtful; see the notes after them.", "structure": {"cell": {"a": 5.581, "b": 9.807, "c": 6.716, "beta": 97.71}, "sites": [["Tl", "2e", 0.1675, 0.25, 0.0168], ["Tl", "4f", 0.2772, 0.5517, 0.6728], ["B", "2e", 0.6102, 0.25, 0.7393], ["S", "2e", 0.3252, 0.25, 0.5713], ["S", "4f", 0.2497, 0.5881, 0.178]], "relaxed_in": "r²SCAN", "starting_structure": "a measured one from the Crystallography Open Database"}, "values": {"host_band_gap_eV": 1.95, "stable_charges": [3, 1, 0, -1], "further_charges_may_be_stable": true, "transition_levels": [{"charges": "+3/+1", "above_valence_band_eV": 1.06, "below_conduction_band_eV": 0.89}, {"charges": "+1/0", "above_valence_band_eV": 1.35, "below_conduction_band_eV": 0.6}, {"charges": "0/-1", "above_valence_band_eV": 1.5, "below_conduction_band_eV": 0.45}]}, "ground_state": {"method": "r²SCAN", "program": "our DFT code", "energy_above_hull_meV_per_atom": 0, "magnetic_order": "none"}, "notes_on_the_results": {"notes": ["Charges from +3 to −1 were calculated, in a supercell of 56 atoms whose images lie 11.9 Å apart. There, at one mean-value k-point, away from Γ, VASP relaxed about 35 defect structures with PBEsol, and then, with r²SCAN, the best at each charge that the defect held. A relaxation stops, often at its first step in the second functional, once it is predicted to gain under 4 meV more in the first or 8 meV in the second, and that gain is counted. One that runs out of steps may have up to 50 meV left. The size correction (after Kumagai and Oba) uses a static permittivity of 22 to 26 by axis.", "VASP then ran DD-RSH-CAM on six of the defect's structures and on the perfect cell, with the atoms held. Those are the states that were stable in r²SCAN or might become so, and the hybrid hasn't tested any other charge. The valence-band top is the perfect cell's highest level, moved by DD-RSH-CAM's own step from its k-point to the true top, and the gap of 2.0 eV is DD-RSH-CAM's by our DFT code. These values leave out spin–orbit coupling, which narrows the ground state's gap by 0.13 eV. The step from the perfect cell's highest filled level to the valence-band top is 0.32 eV, by two DD-RSH-CAM runs in our DFT code on r²SCAN's structures: the perfect supercell at its one k-point, and the crystal's own cell on a k-mesh. Having only one k-point shifts that level, usually downwards through the exact exchange, and counting the step from it cancels that error. DD-RSH-CAM's share of exact exchange falls from 100% at short range to 14% at long range, which is the inverse of the crystal's electronic permittivity, and is half way between at 0.4 Å.", "As the Fermi level rises through the gap, the defect's charge goes from +3 to +1, then 0, then −1. (+3/+1) lies 1.06 eV above the valence-band top and 0.89 eV below the conduction-band bottom. It takes more than one electron at once, but there the charge +2 lies 0.03 eV higher, so near that a negative U isn't shown. (+1/0) lies 1.35 eV above the valence-band top and 0.60 eV below the conduction-band bottom. (0/−1) lies 1.50 eV above the valence-band top and 0.45 eV below the conduction-band bottom.", "At a charge of +3, it has 3 S at 1.82 to 1.85 Å and 1 B at 2.20 Å, and one Tl atom has moved 1.2 Å away from it. At a charge of +1, it has 1 B at 1.61 Å and 2 S at 1.72 to 1.89 Å, and 2 S atoms have moved 0.8 to 0.9 Å away from it. At a charge of 0, with one unpaired electron and 36% of the atoms' spin on one B, it has 1 B at 1.63 Å and 1 S at 1.70 Å, and one S atom has moved 0.9 Å away from it. At a charge of −1, it has 1 B at 1.64 Å and 1 S at 1.75 Å, and one S atom has moved 0.7 Å away from it.", "At a charge of +3 at least one starting structure didn't settle, or rearranged the whole cell, and is left out.", "The charge 0 is stable by only 0.07 eV, which is within this method's error, so it may not be stable at all.", "The search started with this B in the crystal's open spaces, in a bond, and sharing a site with an atom of each element, though the outermost charges may have begun only in the open spaces. Where that left a charge with several likely forms, r²SCAN relaxed each, and chose among them. At −1 the hybrid was also run on a form or spin that lay a little higher, and took the lower by its own energies. A lower form that none of the starts leads to isn't ruled out."]}, "run_times": {"this_property": ["Our DFT code, r²SCAN DFPT permittivity and Born charges with their ground state (14 atoms, 40 k-points, further k-points of its own for the field's response): 69 s on 16 vCPUs (AMD EPYC).", "Our DFT code, RPA@r²SCAN dielectric matrix at one q-point with its ground state (14 atoms, 2 k-points, 1,520 empty bands, 150 eV screening cutoff): 71 s on 16 vCPUs (Intel Xeon).", "Our DFT code, DD-RSH-CAM single point (14 atoms, 32 k-points): 2.4 min on 16 vCPUs (Intel Xeon).", "Our DFT code, DD-RSH-CAM's screened stand-in single point with band energies (14 atoms, 32 k-points, bands at 6 k-points): 3.8 min on 16 vCPUs (Intel Xeon).", "Our DFT code, r²SCAN single point (14 atoms, 36 k-points): 4 s on 4 vCPUs (AMD EPYC).", "Our DFT code, r²SCAN single point (14 atoms, 120 k-points): 9 s on 16 vCPUs (Intel Xeon).", "Our DFT code, HSE06 single point with band energies (14 atoms, 32 k-points, bands at 6 k-points): 3.9 min on 16 vCPUs (Intel Xeon).", "Our DFT code, r²SCAN single point with band energies (14 atoms, 72 k-points, bands at 4 k-points): 10 s on 4 vCPUs (AMD EPYC).", "Our DFT code, r²SCAN DFPT Γ-point phonons, permittivity and Born charges with their ground state (14 atoms, 40 k-points, further k-points of its own for the field's response): 85 s on 16 vCPUs (AMD EPYC).", "Our DFT code, r²SCAN DFPT Γ-point phonons with their ground state (14 atoms, 168 k-points): 70 s on 16 vCPUs (AMD EPYC).", "pydefect, finite-size charge corrections, 48 runs: 2 to 4 s each on 4 vCPUs, summing to 2.0 min.", "Our DFT code, DD-RSH-CAM single point of the perfect supercell for the step to the valence-band top (56 atoms, 1 k-point): 23 s on 16 vCPUs (Intel Xeon).", "Our DFT code, DD-RSH-CAM single point with band edges for the step to the valence-band top (14 atoms, 60 k-points): 34 s on 16 vCPUs (Intel Xeon).", "Its runs, timed or not, include those on the perfect crystal, and the semilocal search for the defect's structures."]}}